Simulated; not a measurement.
{"formula": "C4H10ClN", "space_group": "Pnma", "property": "band gap", "method": {"name": "HSE06, without phonons or spin–orbit coupling, but for the values that name the coupling", "program": "dft", "known_error": "In our tests on crystals of molecules or rare-gas atoms, HSE06's gap was 2 to 4.6 eV narrower than our G₀W₀'s and 3.8 narrower than one measured band gap, though 0.3 above one edge of absorption."}, "notes": ["HSE06's band edges were sought on its k-mesh, at points where the ground state's bands lie at or near their edges, and where its own levels pointed to a narrower gap. So a place that symmetry doesn't fix is usually taken from those bands, and is only rough.", "Coordinates of k are in the reciprocal axes of the conventional cell."], "caution": "The crystal's structure or ground state is in some doubt; see the notes after the results.", "structure": {"cell": {"a": 7.085, "b": 9.151, "c": 8.716}, "sites": [["C", "8d", 0.2357, 0.1654, 0.1087], ["C", "8d", 0.2617, 0.1205, 0.9412], ["H", "4c", 0.3378, 0.25, 0.7501], ["H", "4c", 0.4974, 0.25, 0.8979], ["H", "8d", 0.1041, 0.1211, 0.1533], ["H", "8d", 0.1259, 0.105, 0.8843], ["H", "8d", 0.1521, 0.5236, 0.424], ["H", "8d", 0.1493, 0.624, 0.6795], ["N", "4c", 0.3538, 0.25, 0.8695], ["Cl", "4c", 0.268, 0.25, 0.524]], "relaxed_in": "r²SCAN+rVV10", "starting_structure": "a measured one from the Crystallography Open Database"}, "values": {"band_gap_eV": 6.61, "gap_type": "indirect", "valence_top_at": "near k = (0.42, 0, 0)", "conduction_bottom_at": "Γ", "least_direct_gap_eV": 6.71, "least_direct_gap_at": "Γ", "band_gap_with_spin_orbit_eV": 6.59}, "ground_state": {"method": "r²SCAN+rVV10", "program": "dft", "energy_above_hull_meV_per_atom": 99, "band_gap_eV": 5.67, "magnetic_order": "none"}, "notes_on_the_results": {"notes": ["The gap with spin–orbit coupling is HSE06's, less the 0.02 eV that the coupling takes from the gap in r²SCAN on this structure.", "The remaining notes are on the crystal's structure and ground state.", "The crystal's relaxation moved far from the starting structure.", "Its volume ends 9% smaller than in the measured structure from which it began. The calculation leaves out thermal and zero-point expansion."]}, "run_times": {"this_property": ["HSE06 single point with band energies (64 atoms, 12 k-points, bands at 7 k-points): 26 s on 16 vCPUs (AMD EPYC).", "r²SCAN single point (64 atoms, 16 k-points): 13 s on 4 vCPUs (AMD EPYC).", "r²SCAN single point (64 atoms, 72 k-points): 8 s on 16 vCPUs (AMD EPYC).", "r²SCAN single point with band energies, 3 runs (64 atoms, 16 k-points): from 5 s (bands at 6 k-points) to 14 s (bands at 39 k-points) on 16 vCPUs (AMD EPYC), summing to 27 s.", "r²SCAN+SOC single point with band energies (64 atoms, 16 k-points, with a search for the band edges over many further k-points): 21 s on 16 vCPUs (AMD EPYC).", "Together these used 23 vCPU-minutes.", "Of these, the runs added for a study of the band edges with spin–orbit coupling (methods run: r²SCAN, r²SCAN+SOC) used 16 vCPU-minutes.", "A calculation may also rest on runs that weren't added for it."]}}